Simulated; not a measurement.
{"formula": "SrAg(SO4)2", "space_group": "P-1", "property": "magnetic ordering temperature, exchange couplings and magnons", "method": {"name": "r²SCAN fit to collinear orders' energies, with a classical Monte Carlo", "program": "The DFT code and UppASD 6.0.2", "known_error": "Our tests had too few crystals with such spins to give its error."}, "notes": ["These values belong to the calculated collinear order, which may well not be the real one, and another order would have others.", "The couplings are from the energies of collinear orders, with the relaxed crystal held. 21 runs were made, in cells of up to 48 atoms. The k-meshes have 36 to 72 points.", "The Curie–Weiss temperature is much rougher than an ordering temperature, and can have the wrong sign where couplings compete.", "A coupling's neighbours are the number of such pairs that an atom of its first site has, on average.", "With the same couplings, quantum spins S would have mean-field and Curie–Weiss temperatures (S + 1)/S times as large as these classical ones.", "The remaining notes are on the crystal's structure and ground state.", "r²SCAN can choose the wrong magnetic order, or give one to a crystal that really has none."], "caution": "Some of these results are doubtful; see the notes after them.", "structure": {"cell": {"a": 4.86, "b": 4.902, "c": 7.67, "alpha": 86.89, "beta": 72.55, "gamma": 61.07}, "sites": [["Ag", "1a", 0, 0, 0], ["Sr", "1g", 0, 0.5, 0.5], ["S", "2i", 0.4685, 0.7745, 0.2574], ["O", "2i", 0.1925, 0.262, 0.8062], ["O", "2i", 0.2379, 0.0548, 0.1863], ["O", "2i", 0.3502, 0.833, 0.4609], ["O", "2i", 0.4726, 0.4914, 0.2024]], "relaxed_in": "r²SCAN", "starting_structure": "a calculated one from the Alexandria database"}, "values": {"neel_temperature_K": null, "mean_field_temperature_K": null, "curie_weiss_temperature_K": -25, "model_keeps_the_order": null, "magnon_bandwidth_meV": null, "mean_spins_with_what_they_induce_μB": {"Ag": 1.0}, "chief_couplings": [{"pair": "Ag–Ag", "distance_Å": 4.86, "neighbours": 2, "spins": "opposed", "J_meV": -3.14}, {"pair": "Ag–Ag", "distance_Å": 7.75, "neighbours": 2, "spins": "parallel", "J_meV": -0.06}, {"pair": "Ag–Ag", "distance_Å": 8.88, "neighbours": 2, "spins": "opposed", "J_meV": -0.05}]}, "ground_state": {"method": "r²SCAN", "program": "dft", "energy_above_hull_meV_per_atom": 36, "magnetic_order": "antiferromagnetic"}, "notes_on_the_results": {"notes": ["They are fitted to E = −Σ J e·e over pairs of unit vectors, so a positive J favours parallel spins. There are 8 couplings, out to 8.9 Å, which take in those of longer bonds. Of the couplings, 5 are too small to tell from none, and taken as none. The fit has no separate term for 2 bonds within that reach, the shortest at 8.41 Å, so their couplings are either missing or taken in by others. The fit misses the energies by 0.07 meV per spin, where those energies span 6.5 meV per spin. With only 7 of the couplings it misses by 0.08, so the others may be standing in for something else, and the results are rough. Divalent silver is like divalent copper, for which KCuF₃ came out over four times too warm, and it has hardly been tested here.", "All of one atom's couplings add up to: Ag +6.26 meV. In such a sum each counts as positive where it favours this order. In the model, parallel spins lie 6.4 meV per spin above this order, with the structure held.", "Cooled in UppASD, the model ends in another collinear order, 0.12 meV per spin below this order. That gain is 3.6% of the cooled state's energy. In that state the Ag–Ag pairs at 7.75 Å that are parallel in this order have a mean cosine of −1.00. The gain is under twice what the fit misses its own energies by, so it doesn't show which state is really lower.", "In a classical Monte Carlo (UppASD) the cooled state orders at 6.3 K, against 25 K in mean field. Since that state isn't the collinear order that was calculated, neither of its temperatures is given as a value. In one direction the order has next to no stiffness, so the Monte Carlo's figure depends much on the shape of the sample that was simulated, and isn't given as a value.", "The remaining notes are on the crystal's structure and ground state.", "The crystal's relaxation began in space group R-3 with 12 atoms in the primitive cell, and didn't keep that symmetry.", "Without a U, the gap in r²SCAN of a compound with moments on an open d shell can be several times too narrow."]}, "run_times": {"this_property": ["r²SCAN single point, 21 runs (spin-polarised): from 13 s (24 atoms, 72 k-points) to 33 s (48 atoms, 36 k-points) on 16 vCPUs (AMD EPYC), summing to 8.2 min.", "UppASD, classical Heisenberg Monte Carlo temperature scan with the model's ground state (2 spins and 6 couplings per cell, supercells of some thousands of spins): 21 s on 16 vCPUs (Intel Xeon).", "Together these used 2.3 vCPU-hours."]}}